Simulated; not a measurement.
{"formula": "CsSn2(AsO4)3", "space_group": "R-3c", "property": "dielectric response", "method": {"name": "r²SCAN perturbation theory, at 0 K", "program": "dft", "known_error": "In our tests against measurements, in r²SCAN, electronic permittivities of main-group and closed-shell compounds were typically 4% too high (65 crystals)."}, "notes": ["The indices and the reflectance, at normal incidence, hold well below the gap and above the vibrations, and the polarisability is by Clausius and Mossotti's relation. A single permittivity is a mean over directions, and the single index and the reflectance follow from the mean electronic permittivity. The principal indices are listed lowest first, and the birefringence is their spread.", "Tensors have x along a and y in the plane of a and b, and a Born tensor is that of the atom at its site's listed position, with a row for each direction of the field. An element's sites are numbered in the structure's order.", "The listed frequencies are harmonic, at Γ and transverse, with each degenerate set given once, and a negative one is imaginary. Stability away from Γ wasn't calculated.", "The values leave out spin–orbit coupling.", "The remaining notes are on the crystal's structure and ground state.", "The gap in r²SCAN is typically 20 to 30% too narrow, by our tests."], "caution": "Some of these results are doubtful; see the notes after them.", "values": {"static_permittivity": null, "electronic_permittivity": 3.06, "ionic_permittivity": null, "refractive_index": 1.75, "principal_refractive_indices": [1.736, 1.736, 1.777], "birefringence": 0.041, "reflectance_below_the_gap": 0.074, "electronic_polarisability_Å3_per_formula_unit": 27.1, "static_permittivity_tensor": null, "electronic_permittivity_tensor": [[3.01, 0, 0], [0, 3.01, 0], [0, 0, 3.16]], "born_charges_e": [{"site": "Cs", "mean": 1.37, "tensor": [[1.23, -0.04, 0], [0.04, 1.23, 0], [0, 0, 1.64]]}, {"site": "Sn", "mean": 4.68, "tensor": [[4.49, -0.4, 0], [0.4, 4.49, 0], [0, 0, 5.04]]}, {"site": "As", "mean": 3.74, "tensor": [[3.95, 0, 0], [0, 3.67, -0.43], [0, -0.36, 3.59]]}, {"site": "O1", "mean": -1.91, "tensor": [[-1.25, 0.62, 0.29], [0.69, -2.74, -0.78], [0.37, -0.85, -1.74]]}, {"site": "O2", "mean": -1.75, "tensor": [[-1.46, 0.42, 0.53], [0.41, -1.77, -0.71], [0.51, -0.58, -2.02]]}], "infrared_active_frequencies_cm-1": [26, 46, 58, 107, 109, 142, 151, 165, 181, 201, 207, 225, 293, 298, 329, 337, 348, 357, 410, 466, 495, 807, 848, 860, 885, 941, 1000], "permittivity_that_each_adds": null, "other_optical_frequencies_cm-1": [-74, 72, 94, 105, 113, 113, 144, 148, 148, 153, 160, 165, 200, 208, 214, 216, 225, 255, 295, 302, 315, 334, 341, 346, 357, 370, 377, 388, 414, 425, 427, 490, 508, 804, 845, 850, 884, 891, 915, 940, 970, 999, 1003], "highest_polar_longitudinal_frequency_cm-1": 1002}, "structure": {"cell": {"a": 8.7, "c": 25.483}, "sites": [["Cs", "6b", 0, 0, 0], ["Sn", "12c", 0, 0, 0.153], ["As", "18e", 0.2766, 0, 0.25], ["O", "36f", 0.0355, 0.1967, 0.8974], ["O", "36f", 0.0856, 0.2199, 0.1991]], "relaxed_in": "r²SCAN", "starting_structure": "a calculated one from the Materials Cloud three-dimensional crystals database, as copied in the data set Massive Atomic Diversity"}, "ground_state": {"method": "r²SCAN", "program": "dft", "energy_above_hull_meV_per_atom": 0, "magnetic_order": "none"}, "notes_on_the_results": {"notes": ["The static permittivity is too unsure to count as a result. A vibration at Γ is imaginary, at 74i cm⁻¹, so in r²SCAN the crystal would distort, unless zero-point motion or heat holds it. The ions' response holds only at a minimum. Moving the atoms along the vibration at 74i cm⁻¹ would lower the space group to R-3. As calculated, the static permittivity would be 7.64 in the plane of a and b and 7.34 along c, with a mean of 7.54.", "The lowest optical vibration's kinetic energy is 95% O, and the highest one's 91% O.", "By site, the lowest vibration's kinetic energy is 83% O1 and 12% O2.", "The structure's symmetry forbids piezoelectricity."]}, "run_times": {"this_property": ["r²SCAN DFPT Γ-point phonons, permittivity and Born charges with their ground state (36 atoms, 25 k-points, further k-points of its own for the field's response): 7 s on one H100 GPU."]}}